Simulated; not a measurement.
{"material": "amorphous SiO₂/largely crystalline HfO₂ with an oxide layer of 50% Dy and 50% Ra", "family": "dipole layers between amorphous silica and largely crystalline hafnia", "design": {"dopant": "Dy", "codopant": "Ra", "share": 50}, "added_cations_1e14_per_cm2": {"Dy": 3.63, "Ra": 3.63}, "method": "Learned potentials made this structure. NEP89 quenched the two films, and PET-MAD relaxed them, and then, with every mass set to 25 u, melted the middle of the stack at 5000 K, held it at 3200 K for 4.5 ps, cooled it to 1400 K in 9 ps and then to 100 K, and relaxed it. r²SCAN in our DFT code at 500 eV (PAW, Γ point, dipole correction) then relaxed it for up to 12 steps, towards 0.12 eV/Å. Atoms tagged 0 stayed where the potentials put them, and those tagged 2 moved as one body. The undoped stacks' and crystalline oxides' values were calculated beforehand in our DFT code, with the same PAW files. A threshold shift is the vacuum step of a blank, which is the same stack with a layer of HfO₂, less this stack's. The learned potential is poor for open 4f shells, so it melted Y in place of Dy, and only the DFT relaxation tells the two apart. There Dy is trivalent, with its 4f electrons held in the core, so their levels are left out of the gap.", "check_against_measurements": "This method missed its check: for six elements, differences between mean shifts were 0.32 V off, where 0.25 was allowed and predicting no change gives 0.44. That supports a large change's direction, and not its size. The other quantities are unchecked. Measured with Dy alone, in other stacks: about −0.25 V from a 1 nm cap, of which an unknown share reached the interface (Van Elshocht et al., Journal of Vacuum Science and Technology B 27, 209, 2009). No measured shift was compared for Ra.", "limits": "There is no silicon channel, gate metal or fixed charge, and the layer was put at the interface by hand. The potentials have no explicit long-range electrostatics. PET-MAD's energies favour large dipoles more than r²SCAN's do, so it probably exaggerates differences between layers. The slab's free faces can set its gap. The melt's height is fixed by an assumed volume for each oxide, which the added thickness mostly repeats.", "note": "This is one small glass. Its step scatters from glass to glass by 0.6 to 1.2 V, depending on the layer, so only the mean of many is a prediction. A state's shares are as our DFT code divides it among the atoms, and another division would give other shares.", "caution": "Some of these results are doubtful; see the notes after them.", "zero_of_the_shifts": "The blank only adds HfO₂ to HfO₂, which should shift nothing, yet its vacuum step lies 0.26 ± 0.05 V from that of the stack with no layer, for an unknown cause. So the zero of these shifts is unsure by about that much, and those from the blank were mostly more negative than the measured ones.", "threshold_shift_of_all_cells_V": {"mean": -0.805, "standard_error": 0.084, "cells": 126, "mean_from_the_stack_with_no_layer": -0.534}, "r2SCAN": {"vacuum_step_hafnia_less_silica_eV": 0.366, "slab_gap_eV": 3.177, "highest_filled_state_shares": {"Si": 0.0, "O": 0.94, "Hf": 0.03, "Ra": 0.03, "Dy": 0.0}, "lowest_empty_state_shares": {"Si": 0.31, "O": 0.64, "Hf": 0.01, "Ra": 0.0, "Dy": 0.04}, "threshold_shift_V": -1.894, "largest_force_left_eV_per_angstrom": 0.082, "dopants": {"Dy": {"effective_coordination_number": 5.06, "oxygen_bond_angstrom": 2.251, "share_of_its_oxygens_on_Si": 0.73, "share_of_its_oxygens_on_Hf": 0.47}, "Ra": {"effective_coordination_number": 6.69, "oxygen_bond_angstrom": 2.805, "share_of_its_oxygens_on_Si": 0.12, "share_of_its_oxygens_on_Hf": 0.92}}, "Si_O_Si_bridges": 41, "oxygens_on_one_Si": 14, "O_O_bonds": 0}, "structure_from_the_learned_potentials": {"cell_angstrom": [10.5, 10.5, 30.0], "elements": "Si O O O O O O O O O Si O Si O O Si Si Si O O O O Si O O O O O Si O O Si O O O Si Si O O O O O O O O Si O Si O O Si Si Si O Si Si Si Si O O Si O O Si O O O Si O O Si O O O Hf Hf Hf O O Hf Hf O O O O Hf O O O Hf O O Hf O O O Hf O O Hf Hf Hf O Hf O O O O Hf O Hf O O O Hf Hf O O O O Hf O Hf O Hf O O O O Hf O O O O O O O Hf O O O O Hf Hf O Ra O O O Dy Ra O O Dy Dy O Dy Ra O O O Ra", "tags": "101111111000101100001001001001001111110001001000101111111000110011000111211211111111222211121212121221211221222221112122212122121222112111211222111111111111111111", "positions_angstrom": [[8.307, 2.07, 14.116], [1.604, 3.578, 8.781], [9.269, 1.268, 10.024], [1.212, 4.306, 11.201], [8.326, 4.26, 11.704], [7.68, 9.77, 10.106], [6.971, 9.973, 12.674], [6.45, 4.718, 10.028], [5.343, 8.64, 11.356], [5.848, 6.997, 9.144], [1.526, 3.075, 7.248], [8.261, 9.441, 5.517], [9.903, 1.018, 11.529], [1.726, 1.472, 7.183], [3.855, 5.966, 10.752], [6.133, 6.337, 14.465], [8.939, 3.014, 6.163], [4.393, 4.19, 7.19], [9.164, 0.213, 7.64], [5.529, 4.785, 6.132], [9.562, 4.423, 9.508], [5.599, 0.946, 6.345], [9.341, 0.075, 6.022], [4.549, 6.464, 14.089], [7.541, 5.536, 7.701], [2.897, 3.779, 6.584], [4.046, 1.819, 14.595], [0.413, 10.182, 5.76], [8.28, 0.438, 8.96], [6.295, 6.04, 16.077], [4.138, 5.215, 8.423], [7.196, 8.347, 6.149], [1.28, 6.102, 9.463], [8.819, 1.362, 12.708], [3.206, 10.452, 12.556], [1.851, 3.069, 12.026], [2.932, 9.58, 8.968], [8.767, 1.069, 15.298], [1.435, 9.415, 8.0], [3.192, 10.084, 6.112], [8.231, 4.339, 5.46], [0.696, 1.932, 11.97], [5.116, 2.912, 7.886], [6.744, 0.899, 8.675], [8.314, 6.558, 9.991], [7.1, 5.345, 6.142], [7.702, 2.66, 7.187], [7.386, 6.855, 8.645], [2.743, 0.256, 10.045], [7.171, 6.848, 5.461], [0.699, 4.582, 9.688], [5.086, 5.67, 9.673], [5.488, 1.425, 15.13], [5.79, 10.273, 15.206], [3.685, 0.831, 11.263], [8.128, 4.889, 10.259], [6.354, 9.885, 11.17], [1.708, 10.411, 6.744], [7.702, 8.119, 7.678], [9.097, 1.572, 5.371], [8.473, 4.854, 13.217], [6.953, 5.226, 13.652], [4.488, 10.1, 8.341], [6.295, 1.896, 7.484], [1.646, 7.213, 11.755], [3.218, 2.395, 11.463], [5.653, 8.899, 6.167], [4.717, 10.113, 6.732], [10.487, 3.394, 6.674], [8.92, 3.584, 14.138], [2.461, 6.821, 10.379], [3.007, 8.102, 9.576], [4.751, 5.934, 24.629], [7.813, 8.944, 16.578], [1.436, 9.949, 13.573], [6.19, 9.438, 23.102], [4.173, 2.35, 18.297], [1.78, 5.981, 15.785], [3.098, 4.213, 19.23], [6.984, 0.916, 20.335], [5.453, 7.827, 20.094], [6.748, 7.792, 14.189], [8.562, 1.905, 19.811], [1.06, 5.959, 21.023], [2.309, 5.936, 24.577], [0.939, 2.437, 23.097], [10.002, 9.436, 24.628], [5.075, 0.687, 22.811], [6.008, 5.858, 21.027], [2.258, 2.687, 15.233], [3.415, 3.314, 16.72], [10.324, 7.687, 22.814], [7.508, 7.138, 17.23], [5.076, 7.685, 22.815], [9.229, 6.198, 17.129], [10.325, 4.187, 22.813], [6.233, 10.177, 17.467], [2.309, 2.437, 24.57], [2.619, 8.487, 14.156], [8.856, 4.185, 24.206], [6.193, 2.436, 23.107], [1.529, 4.046, 20.366], [10.002, 5.936, 24.628], [2.172, 7.622, 20.301], [6.442, 9.398, 20.979], [5.075, 4.185, 22.814], [2.351, 0.684, 22.615], [0.714, 3.539, 16.315], [0.94, 5.937, 23.102], [2.309, 9.44, 24.575], [3.603, 4.184, 24.203], [7.56, 2.439, 24.584], [7.603, 4.182, 22.621], [2.498, 1.116, 18.576], [4.772, 4.202, 20.563], [0.532, 5.408, 17.247], [7.603, 0.692, 22.622], [5.439, 8.404, 18.059], [7.602, 7.686, 22.621], [4.75, 9.435, 24.626], [3.603, 0.684, 24.2], [7.284, 7.075, 19.186], [6.19, 5.935, 23.104], [3.667, 9.164, 20.277], [3.604, 7.685, 24.204], [7.56, 9.44, 24.575], [1.135, 9.436, 20.837], [2.353, 4.188, 22.616], [1.451, 6.91, 18.536], [8.854, 7.686, 24.204], [10.004, 2.435, 24.626], [10.324, 0.686, 22.81], [5.375, 0.752, 19.045], [3.858, 6.553, 20.059], [4.751, 2.434, 24.629], [5.56, 3.874, 18.817], [1.382, 0.887, 14.909], [2.702, 0.549, 20.48], [7.56, 5.937, 24.577], [3.768, 2.297, 20.574], [0.224, 4.208, 18.906], [2.352, 7.686, 22.62], [0.94, 9.436, 23.101], [8.856, 0.686, 24.205], [6.672, 2.143, 14.249], [10.182, 1.462, 17.653], [7.739, 10.278, 18.727], [5.602, 1.636, 16.769], [0.067, 10.033, 11.672], [8.134, 9.552, 14.452], [8.251, 4.382, 20.095], [9.484, 6.095, 13.117], [5.29, 0.694, 11.01], [2.353, 6.308, 13.799], [4.842, 8.904, 13.443], [1.06, 2.235, 20.974], [9.956, 7.83, 11.906], [9.083, 8.582, 20.338], [6.228, 2.689, 21.048], [10.184, 8.815, 13.828], [2.114, 3.771, 13.489], [3.919, 5.966, 17.282]]}, "structure_after_r2SCAN": {"cell_angstrom": [10.5, 10.5, 30.0], "elements": "Si O O O O O O O O O Si O Si O O Si Si Si O O O O Si O O O O O Si O O Si O O O Si Si O O O O O O O O Si O Si O O Si Si Si O Si Si Si Si O O Si O O Si O O O Si O O Si O O O Hf Hf Hf O O Hf Hf O O O O Hf O O O Hf O O Hf O O O Hf O O Hf Hf Hf O Hf O O O O Hf O Hf O O O Hf Hf O O O O Hf O Hf O Hf O O O O Hf O O O O O O O Hf O O O O Hf Hf O Ra O O O Dy Ra O O Dy Dy O Dy Ra O O O Ra", "tags": "101111111000101100001001001001001111110001001000101111111000110011000111211211111111222211121212121221211221222221112122212122121222112111211222111111111111111111", "positions_angstrom": [[8.435, 1.956, 14.113], [1.604, 3.578, 8.781], [9.28, 1.235, 10.02], [1.257, 4.264, 11.204], [8.361, 4.09, 11.596], [7.686, 9.721, 10.011], [7.021, 9.925, 12.569], [6.46, 4.704, 10.001], [5.372, 8.579, 11.283], [5.848, 6.997, 9.144], [1.526, 3.075, 7.248], [8.261, 9.441, 5.517], [9.984, 0.924, 11.496], [1.726, 1.472, 7.183], [3.884, 5.938, 10.756], [6.317, 6.247, 14.361], [8.939, 3.014, 6.163], [4.393, 4.19, 7.19], [9.164, 0.213, 7.64], [5.529, 4.785, 6.132], [9.596, 4.435, 9.46], [5.599, 0.946, 6.345], [9.341, 0.075, 6.022], [4.715, 6.395, 14.071], [7.541, 5.536, 7.701], [2.897, 3.779, 6.584], [4.202, 1.602, 14.508], [0.413, 10.182, 5.76], [8.28, 0.438, 8.96], [6.582, 5.928, 15.944], [4.138, 5.215, 8.423], [7.196, 8.347, 6.149], [1.293, 6.093, 9.491], [8.948, 1.196, 12.726], [3.262, 10.368, 12.488], [1.91, 3.002, 12.001], [2.937, 9.556, 8.962], [8.868, 0.954, 15.295], [1.435, 9.415, 8.0], [3.192, 10.084, 6.112], [8.231, 4.339, 5.46], [0.759, 1.87, 11.896], [5.116, 2.912, 7.886], [6.744, 0.899, 8.675], [8.316, 6.527, 9.979], [7.1, 5.345, 6.142], [7.702, 2.66, 7.187], [7.386, 6.855, 8.645], [2.737, 0.229, 10.023], [7.171, 6.848, 5.461], [0.718, 4.571, 9.71], [5.106, 5.659, 9.671], [5.649, 1.237, 15.048], [5.981, 10.091, 15.086], [3.723, 0.782, 11.227], [8.145, 4.849, 10.222], [6.373, 9.828, 11.098], [1.708, 10.411, 6.744], [7.702, 8.119, 7.678], [9.097, 1.572, 5.371], [8.539, 4.704, 13.106], [7.016, 5.081, 13.508], [4.488, 10.1, 8.341], [6.295, 1.896, 7.484], [1.728, 7.194, 11.762], [3.272, 2.351, 11.397], [5.653, 8.899, 6.167], [4.717, 10.113, 6.732], [10.487, 3.394, 6.674], [9.029, 3.475, 14.048], [2.502, 6.803, 10.382], [3.022, 8.063, 9.527], [5.212, 5.611, 24.554], [8.078, 8.725, 16.36], [1.569, 9.791, 13.539], [6.651, 9.114, 23.028], [4.472, 2.044, 18.235], [2.021, 5.786, 15.718], [3.379, 3.859, 19.289], [7.395, 0.604, 20.252], [5.861, 7.522, 20.013], [6.92, 7.679, 13.969], [8.966, 1.592, 19.785], [1.45, 5.69, 20.962], [2.77, 5.613, 24.503], [1.4, 2.113, 23.022], [10.463, 9.113, 24.554], [5.536, 0.364, 22.736], [6.35, 5.528, 20.966], [2.422, 2.5, 15.2], [3.592, 3.033, 16.698], [10.785, 7.363, 22.74], [7.778, 6.976, 17.149], [5.537, 7.362, 22.741], [9.486, 5.982, 17.047], [10.786, 3.864, 22.738], [6.585, 9.955, 17.369], [2.77, 2.114, 24.496], [2.776, 8.369, 14.114], [9.316, 3.862, 24.131], [6.654, 2.113, 23.033], [1.747, 3.771, 20.285], [10.463, 5.613, 24.554], [2.577, 7.318, 20.219], [6.874, 9.076, 20.902], [5.536, 3.862, 22.74], [2.812, 0.361, 22.541], [0.893, 3.347, 16.22], [1.402, 5.614, 23.028], [2.77, 9.117, 24.501], [4.064, 3.861, 24.128], [8.021, 2.116, 24.51], [8.064, 3.859, 22.547], [2.853, 0.762, 18.499], [5.105, 3.848, 20.537], [0.77, 5.189, 17.173], [8.064, 0.368, 22.547], [5.87, 8.139, 17.94], [8.063, 7.363, 22.546], [5.211, 9.112, 24.552], [4.064, 0.361, 24.126], [7.639, 6.786, 19.112], [6.65, 5.612, 23.03], [4.085, 8.856, 20.184], [4.065, 7.361, 24.13], [8.021, 9.116, 24.501], [1.556, 9.111, 20.79], [2.814, 3.865, 22.542], [1.745, 6.642, 18.487], [9.316, 7.362, 24.13], [10.464, 2.112, 24.551], [10.785, 0.362, 22.736], [5.79, 0.486, 18.935], [4.249, 6.272, 19.898], [5.212, 2.11, 24.555], [5.835, 3.588, 18.747], [1.536, 0.699, 14.884], [3.094, 0.224, 20.404], [8.021, 5.614, 24.503], [4.227, 1.884, 20.475], [0.49, 3.947, 18.808], [2.814, 7.363, 22.546], [1.401, 9.113, 23.026], [9.317, 0.362, 24.131], [6.802, 2.017, 14.178], [10.494, 1.165, 17.685], [8.126, 9.987, 18.585], [5.823, 1.421, 16.672], [0.127, 9.937, 11.566], [8.269, 9.48, 14.316], [8.495, 4.132, 19.908], [9.518, 5.964, 12.946], [5.314, 0.635, 10.93], [2.558, 6.186, 13.776], [4.978, 8.796, 13.411], [1.505, 1.919, 20.899], [10.057, 7.725, 11.838], [9.514, 8.221, 20.317], [6.628, 2.37, 20.967], [10.313, 8.682, 13.735], [2.23, 3.64, 13.465], [4.228, 5.64, 17.249]]}, "notes_on_the_results": {"known_limit": "Where our DFT code holds a lanthanide's 4f shell in the core, it uses pslibrary's PAW files with an added f projector. That projector was set by agreement with VASP, so a repeat in VASP isn't wholly independent. "}, "run_times": ["melt and quench of 2 cells with the learned potential PET-MAD, 64 runs (162 atoms): 3,016 to 5,166 s each on 4 vCPUs (AMD EPYC, Intel Xeon).", "r²SCAN relaxation in our DFT code, 126 runs (162 atoms): 286 to 3,027 s each on 16 vCPUs (AMD EPYC, Intel Xeon).", "HSE06 single point in our DFT code, 4 runs (162 atoms): 567 to 840 s each on 16 vCPUs (AMD EPYC)."]}